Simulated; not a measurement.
{"film": "hydrogenated amorphous silicon carbide (SiC:H) with 42% H", "gas": "HCl", "bond": "Si–C", "reaction": "Si–C + HCl → Si–Cl + H–C", "method": "Plane-wave PAW DFT in VASP 6.6.1, at Γ, in fixed periodic cells with one molecule and no spin. The learned potential PET-MAD, with D3(BJ), proposed paths from each bond's roomiest sides, chose the bonds that DFT repeats, and chose the optimiser's steps. r²SCAN+rVV10 converged every minimum and saddle on its own forces at 400 eV, and relaxed down both sides of each saddle. Vibrations, and the energies that an outcome or a doubt quotes, are also at those settings. The other energies are single points at those structures, at 600 eV and with harder PAW datasets for most non-metals, in r²SCAN+rVV10, r²SCAN, rev-vdW-DF2 and PBE0-D3(BJ), of which the last three may prefer other structures. The top and the products were also tried as a triplet and with opposed spins, in r²SCAN+rVV10.", "cells": "The film is modelled by 5 periodic cells, with no surface, which were chosen from 12 for a low energy and a wide gap. Each was built from chosen groups, with no dangling bond, by Wooten, Winer and Weaire's bond switching on our own rough springs, at a chosen 1.95 g/cm³, so its chemistry is assumed, and a deposited film has more defects. The learned potential PET-MAD-S 1.6 then relaxed each, with or without a brief anneal, and kept whichever of 70 or more local disturbances lowered it, and r²SCAN+rVV10 relaxed it to zero stress. This record uses 3 of them, with their atoms relaxed again in VASP.", "atoms_in_a_cell": {"Si": 40, "C": 44, "H": 60}, "check_against_measurements": "These reactions missed our check against the literature, which is thin, and covers only H₂O and H₂ at Si–O, Ge–O, Si–Si and Si–N. With zero-point energies, r²SCAN+rVV10's lowest energies of reaction were 0.5 to 1.6 eV under four measured enthalpies, in silica, a sodium silicate and amorphous silicon, with one sign right. That mean error of 1.1 eV, or 530% of their size, misses both our first mark of 35% and the looser 0.3 eV that replaced it. Looking afterwards, we found each measured value between our lowest and typical ones, so these quickly made cells' most strained bonds are probably weaker than those that such measurements see. Only two of three measured orders were right, as H₂ came out harder to free from silicon than from its nitride. Two barriers met their mark of 25% on average, which says little: H₂'s release from silicon was 36% too high, and SiO₂'s typical barrier for H₂O matched a value that a model only extrapolates from the growth of cracks.", "known_errors": "In 14 such reactions of small molecules, all four functionals put the top too low against CCSD(T), by 0.16 to 0.23 eV on average (12 to 18%). So their agreement doesn't bound the error, and a rate may be 10³ to 10⁴ times too high at 25 °C, though tunnelling would raise the true one. Their energies of reaction were 0.03 to 0.05 eV off (4 to 8%). At 26 bonds in films, none of them a sulphide or selenide, our second DFT code agreed in r²SCAN+rVV10 to about 0.01 eV (1 to 2%). So did a 2×2×2 mesh, but for In₂O₃ and silicon's Si–Si, where it was 0.05 to 0.08 eV higher (3 to 13%). The search can miss the molecule's lowest pose near a bond, which leaves a barrier too low. The rest is by the learned potential. In a cell twice as wide, tops moved by 0.05 eV on average (3%) and products by 0.08 eV (13%), mostly down. The choice of random bonds leaves a typical value unsure by about 0.2 eV (11% of a top, and 27% of an energy of reaction), and a lowest value depends on these cells' few most strained bonds. In eight cases of silicon's compounds with no metal, a search with twice the effort moved no lowest or median top or energy of reaction by over 0.07 eV (7% of their mean size).", "definitions": "The molecule H–Y splits across one of the film's bonds M–X, to give M–Y and X–H. Here M is Si, X is C, and Y is the molecule's Cl. Energies over the free gas include the strain of making room in a cell of fixed volume, which a surface would spare, and which can outweigh the bonds' own energies in a dense film or for a large molecule. The molecule reacts alone, inside the film. A second molecule, a surface, a charge or a radical can lower the barrier greatly. Other reactions, as where H goes to an atom that isn't bonded to M, weren't searched, and may be easier or end lower. These products too may lie lower once they have moved further apart. The top is the path's highest saddle, and the barrier counts from the lowest minimum found before it, which is usually the intact molecule near the bond or bound to M. Its way through the film to that minimum isn't included, and may be the slower step. The potential also proposed other forms of the molecule and of the products near the path's two ends, and the ways between those and the path weren't followed. The energy of reaction is that of the products' lowest form found. Where the film relaxed lower once the gas was taken away, energies count from that. Rates are for one bond, by harmonic transition-state theory, with no tunnelling or back reaction. Only the molecule, M, X and X's own H vibrate, none more softly than 60 cm⁻¹. A prefactor goes with the barrier as given, and so holds the zero-point term. The rate at 1 bar is the rate once there times the chance that a molecule is there, in equilibrium with an ideal gas, and free energies have each gas at 1 bar. The film needn't last at these temperatures.", "search": "The cells have 396 such bonds. The potential searched 24 at random, and 24 more whose tops or products were their cell's lowest in a quicker look at the rest. At the random ones it found a saddle at 11, the molecule splitting at another bond first at 5, no path at 3, products that didn't last at 2, other bonds reacting too or instead at 2 and the molecule falling apart once it was put there at 1. Those counts aren't DFT's.", "summary_eV": {"the lowest top over the free gas": {"r²SCAN+rVV10": 0.45, "r²SCAN": 0.78, "rev-vdW-DF2": 0.45, "PBE0-D3(BJ)": 0.46, "note": "By the potential, the molecule splits at another bond first at 5 of 24 random bonds, so it may have easier ways to react."}, "the barrier at the bond with the lowest top": {"r²SCAN+rVV10": 0.66, "r²SCAN": 0.64, "rev-vdW-DF2": 0.63, "PBE0-D3(BJ)": 0.71, "note": "By the potential, the molecule splits at another bond first at 5 of 24 random bonds, so it may have easier ways to react."}, "the lowest energy of reaction": {"r²SCAN+rVV10": -1.66, "r²SCAN": -1.33, "rev-vdW-DF2": -1.54, "PBE0-D3(BJ)": -1.68}, "a typical top over the free gas": {"r²SCAN+rVV10": 2.59, "r²SCAN": 2.9, "rev-vdW-DF2": 2.51, "PBE0-D3(BJ)": 2.5, "note": "It's over 3 bonds. The potential found a path of this reaction's own at only 12 of 24 random bonds. A doubt at one of them: The path's stretches weren't all joined by saddles' own descents, so it may have a further hump."}, "a typical barrier": {"r²SCAN+rVV10": 1.68, "r²SCAN": 1.69, "rev-vdW-DF2": 1.57, "PBE0-D3(BJ)": 1.7, "note": "It's over 3 bonds. The potential found a path of this reaction's own at only 12 of 24 random bonds. A doubt at one of them: The path's stretches weren't all joined by saddles' own descents, so it may have a further hump."}, "a typical energy of reaction": {"r²SCAN+rVV10": 0.84, "r²SCAN": 1.13, "rev-vdW-DF2": 0.9, "PBE0-D3(BJ)": 0.72, "note": "It's over 3 bonds. The potential found a path of this reaction's own at only 12 of 24 random bonds."}}, "methods_agree_on": {"the sign of the lowest energy of reaction": true, "the sign of a typical energy of reaction": true, "the order of the bonds' tops": true, "the order of their energies of reaction": true}, "bonds": [{"cell": 1, "atoms_M_and_X": [11, 46], "chosen_for": "a low top", "outcome": "The path has 2 saddles. The barrier counts from another minimum of the molecule's, which lies 0.10 eV under the path's start. With the rest of the film held, the reacting atoms have no unstable vibration at the top, so their softest stands in for it, and any rate is rougher.", "over_the_free_gas_and_the_bare_film_eV": {"before the top": {"r²SCAN+rVV10": -0.2, "r²SCAN": 0.13, "rev-vdW-DF2": -0.18, "PBE0-D3(BJ)": -0.25}, "top": {"r²SCAN+rVV10": 0.45, "r²SCAN": 0.78, "rev-vdW-DF2": 0.45, "PBE0-D3(BJ)": 0.46}, "products": {"r²SCAN+rVV10": -0.02, "r²SCAN": 0.28, "rev-vdW-DF2": 0.06, "PBE0-D3(BJ)": -0.11}}, "barrier_eV": {"r²SCAN+rVV10": 0.66, "r²SCAN": 0.64, "rev-vdW-DF2": 0.63, "PBE0-D3(BJ)": 0.71}, "r²SCAN+rVV10": {"zero-point_energies_to_add_eV": {"before the top": 0.05, "top": 0.09, "products": 0.16}, "each_step's_start,_saddle_and_end_over_the_path's_start,_at_the_search's_settings,_eV": [[0.0, 0.2, 0.11], [0.11, 0.57, 0.1]], "bare_film": {"M's_neighbours_Å": "C 1.85, C 1.86, C 1.89, C 1.90", "X's_neighbours_Å": "Si 1.88, Si 1.90, Si 1.91, Si 1.94", "angles_at_X_from_M_degrees": [84, 104, 136], "distances_Å": {"M–X": 1.9}, "Bader_charges": {"M": 2.78, "X": -2.71}, "gap_at_Γ_eV": {"r²SCAN+rVV10": 3.16, "PBE0-D3(BJ)": 4.57}}, "before the top": {"distances_Å": {"M–X": 1.9, "M–Y": 3.63, "Y–H": 1.36, "X–H": 3.17}, "Bader_charges": {"M": 2.78, "X": -2.71, "Y": -0.45, "H": 0.35}, "Y's_neighbours_Å": "H 1.36", "gap_at_Γ_eV": {"r²SCAN+rVV10": 3.17, "PBE0-D3(BJ)": 4.58}}, "top": {"distances_Å": {"M–X": 2.6, "M–Y": 2.87, "Y–H": 2.19, "X–H": 1.12}, "Bader_charges": {"M": 2.67, "X": -2.08, "Y": -0.71, "H": 0.01}, "gap_at_Γ_eV": {"r²SCAN+rVV10": 2.51, "PBE0-D3(BJ)": 3.94}}, "products": {"distances_Å": {"M–X": 3.07, "M–Y": 2.18, "Y–H": 2.23, "X–H": 1.09}, "Bader_charges": {"M": 2.74, "X": -2.08, "Y": -0.75, "H": 0.01}, "Y's_neighbours_Å": "Si 2.18", "gap_at_Γ_eV": {"r²SCAN+rVV10": 3.17, "PBE0-D3(BJ)": 4.59}}, "atoms_about_M_at_the_top_Å": "Si(M) 0.00 0.00 0.00; C 0.99 -1.24 -0.91; C 0.10 1.79 -0.41; C -0.08 -0.54 1.77; H(H) -2.01 0.20 -0.38; H -0.68 2.00 -1.15; H 1.04 1.94 -0.95; H 1.32 -0.81 -1.85; H 1.87 -1.51 -0.30; H 0.76 -1.21 1.98; H 0.43 -2.15 -1.12; C(X) -2.54 -0.06 0.58; Si -1.78 -1.44 1.62; Cl(Y) -1.41 0.12 -2.49; Si -2.79 1.59 1.56; H -2.56 2.42 -0.69; H -2.68 -1.50 -1.92; H -0.76 -2.27 -2.95; H 0.48 1.88 -3.54; Si -4.11 -0.72 -0.26; C -3.29 2.66 0.09; C -3.59 -2.02 -1.55; H -0.09 0.61 -4.60; C -5.25 -1.03 1.30", "rates": {"25 °C": {"log10_prefactor_per_s": 11.5, "log10_rate_once_there_per_s": 0.4, "log10_rate_at_1_bar_per_s": -4.1, "its_range_over_the_methods": [-9.6, -4.1], "free_energy_of_reaction_eV": 0.58}, "400 °C": {"log10_prefactor_per_s": 12.0, "log10_rate_once_there_per_s": 7.1, "log10_rate_at_1_bar_per_s": 0.9, "its_range_over_the_methods": [-1.5, 0.9], "free_energy_of_reaction_eV": 1.19}, "900 °C": {"log10_prefactor_per_s": 12.2, "log10_rate_once_there_per_s": 9.4, "log10_rate_at_1_bar_per_s": 2.7, "its_range_over_the_methods": [1.4, 2.7], "free_energy_of_reaction_eV": 1.98}}}}, {"cell": 1, "atoms_M_and_X": [11, 68], "chosen_for": "low products", "outcome": "The path has one saddle. The barrier counts from another minimum of the molecule's, which lies 0.05 eV under the path's start.", "over_the_free_gas_and_the_bare_film_eV": {"before the top": {"r²SCAN+rVV10": 0.05, "r²SCAN": 0.34, "rev-vdW-DF2": 0.11, "PBE0-D3(BJ)": -0.01}, "top": {"r²SCAN+rVV10": 1.53, "r²SCAN": 1.85, "rev-vdW-DF2": 1.52, "PBE0-D3(BJ)": 1.52}, "products": {"r²SCAN+rVV10": -1.66, "r²SCAN": -1.33, "rev-vdW-DF2": -1.54, "PBE0-D3(BJ)": -1.68}}, "barrier_eV": {"r²SCAN+rVV10": 1.48, "r²SCAN": 1.5, "rev-vdW-DF2": 1.41, "PBE0-D3(BJ)": 1.53}, "r²SCAN+rVV10": {"zero-point_energies_to_add_eV": {"before the top": 0.05, "top": -0.03, "products": 0.16}, "top's_imaginary_wavenumber_with_the_rest_of_the_film_held_per_cm": 641, "bare_film": {"M's_neighbours_Å": "C 1.85, C 1.86, C 1.89, C 1.90", "X's_neighbours_Å": "H 1.09, Si 1.89, Si 1.92, Si 1.94", "angles_at_X_from_M_degrees": [84, 113, 116], "distances_Å": {"M–X": 1.89}, "Bader_charges": {"M": 2.78, "X": -2.03}, "gap_at_Γ_eV": {"r²SCAN+rVV10": 3.16, "PBE0-D3(BJ)": 4.57}}, "before the top": {"distances_Å": {"M–X": 1.89, "M–Y": 5.85, "Y–H": 1.32, "X–H": 7.05}, "Bader_charges": {"M": 2.78, "X": -2.01, "Y": -0.4, "H": 0.34}, "Y's_neighbours_Å": "H 1.32", "gap_at_Γ_eV": {"r²SCAN+rVV10": 3.14, "PBE0-D3(BJ)": 4.55}}, "top": {"distances_Å": {"M–X": 2.17, "M–Y": 3.04, "Y–H": 1.74, "X–H": 1.31}, "Bader_charges": {"M": 2.76, "X": -1.8, "Y": -0.65, "H": 0.24}, "gap_at_Γ_eV": {"r²SCAN+rVV10": 3.1, "PBE0-D3(BJ)": 4.52}}, "products": {"distances_Å": {"M–X": 3.43, "M–Y": 2.11, "Y–H": 2.53, "X–H": 1.09}, "Bader_charges": {"M": 2.78, "X": -1.39, "Y": -0.77, "H": 0.04}, "Y's_neighbours_Å": "Si 2.11", "gap_at_Γ_eV": {"r²SCAN+rVV10": 3.21, "PBE0-D3(BJ)": 4.63}}, "atoms_about_M_at_the_top_Å": "Si(M) 0.00 0.00 0.00; C 0.04 -0.65 -1.72; C 0.78 1.65 -0.23; C -1.65 -0.25 0.77; H(H) 1.45 -1.04 0.80; C(X) 0.73 -0.82 1.88; H 0.22 2.11 -1.06; H 1.79 1.46 -0.63; H -0.77 -0.13 -2.26; H 0.99 -0.41 -2.19; H -0.11 -1.71 -1.75; Si -0.99 -1.69 1.82; H -1.72 2.26 -0.45; Si -1.97 1.36 1.78; Cl(Y) 2.33 -1.91 -0.42; H 1.51 -1.50 2.26; Si 0.59 0.59 3.28; H -0.10 -3.56 0.43; H 4.05 -0.26 0.57; H 2.51 -1.95 -2.95; H 2.51 -3.60 1.23; H 4.88 -1.51 -1.31; H 4.50 -2.73 0.70", "rates": {"25 °C": {"log10_prefactor_per_s": 14.0, "log10_rate_once_there_per_s": -11.0, "log10_rate_at_1_bar_per_s": -19.8, "its_range_over_the_methods": [-25.1, -19.6], "free_energy_of_reaction_eV": -1.06}, "400 °C": {"log10_prefactor_per_s": 13.4, "log10_rate_once_there_per_s": 2.3, "log10_rate_at_1_bar_per_s": -5.6, "its_range_over_the_methods": [-8.0, -5.6], "free_energy_of_reaction_eV": -0.48}, "900 °C": {"log10_prefactor_per_s": 13.2, "log10_rate_once_there_per_s": 6.8, "log10_rate_at_1_bar_per_s": -0.7, "its_range_over_the_methods": [-2.0, -0.6], "free_energy_of_reaction_eV": 0.29}}}}, {"cell": 2, "atoms_M_and_X": [4, 77], "chosen_for": "being typical", "outcome": "The path has one saddle.", "over_the_free_gas_and_the_bare_film_eV": {"before the top": {"r²SCAN+rVV10": 2.38, "r²SCAN": 2.69, "rev-vdW-DF2": 2.35, "PBE0-D3(BJ)": 2.15}, "top": {"r²SCAN+rVV10": 2.81, "r²SCAN": 3.12, "rev-vdW-DF2": 2.72, "PBE0-D3(BJ)": 2.62}, "products": {"r²SCAN+rVV10": 1.68, "r²SCAN": 1.99, "rev-vdW-DF2": 1.68, "PBE0-D3(BJ)": 1.46}}, "barrier_eV": {"r²SCAN+rVV10": 0.43, "r²SCAN": 0.43, "rev-vdW-DF2": 0.38, "PBE0-D3(BJ)": 0.47}, "r²SCAN+rVV10": {"zero-point_energies_to_add_eV": {"before the top": 0.09, "top": 0.02, "products": 0.2}, "top's_imaginary_wavenumber_with_the_rest_of_the_film_held_per_cm": 99, "bare_film": {"M's_neighbours_Å": "C 1.89, C 1.92, C 1.93, C 2.03", "X's_neighbours_Å": "H 1.10, H 1.10, Si 1.89, Si 1.92", "angles_at_X_from_M_degrees": [103, 109, 120], "distances_Å": {"M–X": 1.92}, "Bader_charges": {"M": 2.67, "X": -1.38}, "gap_at_Γ_eV": {"r²SCAN+rVV10": 3.07, "PBE0-D3(BJ)": 4.47}}, "before the top": {"distances_Å": {"M–X": 1.96, "M–Y": 3.51, "Y–H": 1.3, "X–H": 1.88}, "Bader_charges": {"M": 2.64, "X": -1.4, "Y": -0.36, "H": 0.28}, "Y's_neighbours_Å": "H 1.30", "gap_at_Γ_eV": {"r²SCAN+rVV10": 3.08, "PBE0-D3(BJ)": 4.48}}, "top": {"distances_Å": {"M–X": 2.18, "M–Y": 3.38, "Y–H": 1.77, "X–H": 1.2}, "Bader_charges": {"M": 2.61, "X": -1.25, "Y": -0.65, "H": 0.28}, "gap_at_Γ_eV": {"r²SCAN+rVV10": 3.01, "PBE0-D3(BJ)": 4.42}}, "products": {"distances_Å": {"M–X": 3.62, "M–Y": 2.14, "Y–H": 2.48, "X–H": 1.08}, "Bader_charges": {"M": 2.68, "X": -0.59, "Y": -0.76, "H": -0.02}, "Y's_neighbours_Å": "Si 2.14", "gap_at_Γ_eV": {"r²SCAN+rVV10": 2.76, "PBE0-D3(BJ)": 4.17}}, "atoms_about_M_at_the_top_Å": "Si(M) 0.00 0.00 0.00; C 0.98 1.50 -0.47; C 1.05 -1.31 0.90; C -1.06 -0.69 -1.50; H(H) -0.57 1.25 1.57; H -1.85 -0.40 0.96; C(X) -1.50 0.50 1.50; H -2.29 1.23 1.27; Si 0.75 -2.79 -0.26; H -2.24 2.26 -0.34; H -2.72 -1.60 0.90; Si 2.54 2.11 0.48; Cl(Y) 0.34 2.70 2.02; H 0.88 0.78 3.30; Si -1.43 -0.17 3.30; C -1.08 -2.10 2.92; H 2.58 0.92 2.66; C 0.12 0.74 4.08; H -0.56 4.33 0.51; H -1.89 2.94 2.68; H 2.62 3.52 0.93; C -2.02 2.93 3.76; Si -0.45 2.45 4.66; H 1.53 4.46 2.56; Si 0.94 5.05 3.76", "rates": {"25 °C": {"log10_prefactor_per_s": 14.0, "log10_rate_once_there_per_s": 6.8, "log10_rate_at_1_bar_per_s": -42.7, "its_range_over_the_methods": [-48.1, -39.6], "free_energy_of_reaction_eV": 2.33}, "400 °C": {"log10_prefactor_per_s": 13.5, "log10_rate_once_there_per_s": 10.3, "log10_rate_at_1_bar_per_s": -16.2, "its_range_over_the_methods": [-18.5, -14.8], "free_energy_of_reaction_eV": 2.95}, "900 °C": {"log10_prefactor_per_s": 13.3, "log10_rate_once_there_per_s": 11.5, "log10_rate_at_1_bar_per_s": -7.0, "its_range_over_the_methods": [-8.4, -6.2], "free_energy_of_reaction_eV": 3.76}}}}, {"cell": 2, "atoms_M_and_X": [26, 44], "chosen_for": "being typical", "outcome": "The path has 2 saddles.", "over_the_free_gas_and_the_bare_film_eV": {"before the top": {"r²SCAN+rVV10": 0.7, "r²SCAN": 0.99, "rev-vdW-DF2": 0.79, "PBE0-D3(BJ)": 0.61}, "top": {"r²SCAN+rVV10": 2.93, "r²SCAN": 3.24, "rev-vdW-DF2": 2.88, "PBE0-D3(BJ)": 2.81}, "products": {"r²SCAN+rVV10": -0.24, "r²SCAN": 0.03, "rev-vdW-DF2": -0.07, "PBE0-D3(BJ)": -0.3}}, "barrier_eV": {"r²SCAN+rVV10": 2.24, "r²SCAN": 2.25, "rev-vdW-DF2": 2.09, "PBE0-D3(BJ)": 2.2}, "r²SCAN+rVV10": {"zero-point_energies_to_add_eV": {"before the top": 0.07, "top": -0.02, "products": 0.17}, "top's_imaginary_wavenumber_with_the_rest_of_the_film_held_per_cm": 1134, "each_step's_start,_saddle_and_end_over_the_path's_start,_at_the_search's_settings,_eV": [[0.0, 2.25, 0.8], [0.78, 0.96, -0.93]], "bare_film": {"M's_neighbours_Å": "H 1.49, C 1.88, C 1.89, C 1.95", "X's_neighbours_Å": "Si 1.92, Si 1.92, Si 1.95, Si 2.02", "angles_at_X_from_M_degrees": [108, 109, 110], "distances_Å": {"M–X": 1.95}, "Bader_charges": {"M": 2.7, "X": -2.62}, "gap_at_Γ_eV": {"r²SCAN+rVV10": 3.07, "PBE0-D3(BJ)": 4.47}}, "before the top": {"distances_Å": {"M–X": 1.95, "M–Y": 3.54, "Y–H": 1.3, "X–H": 4.16}, "Bader_charges": {"M": 2.7, "X": -2.62, "Y": -0.36, "H": 0.31}, "Y's_neighbours_Å": "H 1.30", "gap_at_Γ_eV": {"r²SCAN+rVV10": 3.08, "PBE0-D3(BJ)": 4.45}}, "top": {"distances_Å": {"M–X": 1.99, "M–Y": 3.1, "Y–H": 1.7, "X–H": 1.43}, "Bader_charges": {"M": 2.71, "X": -2.34, "Y": -0.57, "H": 0.3}, "gap_at_Γ_eV": {"r²SCAN+rVV10": 2.58, "PBE0-D3(BJ)": 3.96}}, "products": {"distances_Å": {"M–X": 3.44, "M–Y": 2.09, "Y–H": 5.46, "X–H": 1.1}, "Bader_charges": {"M": 2.76, "X": -2.05, "Y": -0.77, "H": 0.06}, "Y's_neighbours_Å": "Si 2.09", "gap_at_Γ_eV": {"r²SCAN+rVV10": 3.1, "PBE0-D3(BJ)": 4.47}}, "atoms_about_M_at_the_top_Å": "Si(M) 0.00 0.00 0.00; H 1.10 -0.92 0.29; C 0.50 0.42 -1.73; C 0.15 1.41 1.22; C(X) -1.79 -0.86 0.14; H(H) -0.96 -1.76 0.88; H 0.28 -0.76 2.69; Si -1.05 2.69 0.47; Si 0.64 -1.25 -2.58; Si 2.03 1.72 1.31; Si -0.13 0.61 2.93; Cl(Y) 0.30 -2.62 1.63; Si -3.01 0.26 -1.22; Si -2.82 -0.06 1.70; Si -2.18 -2.48 -1.03; H -0.30 -3.57 -0.14; H -3.39 1.15 1.10; C -1.34 -3.88 -0.21; H -2.09 -2.65 2.67; H -4.29 0.22 -0.49; H 1.76 -1.92 3.55; H -1.69 -4.02 0.82; C 1.21 -2.21 4.45; H 1.41 -4.86 1.57; Si -0.22 -3.37 4.17; H -0.08 -4.60 3.32", "rates": {"25 °C": {"log10_prefactor_per_s": 14.0, "log10_rate_once_there_per_s": -23.8, "log10_rate_at_1_bar_per_s": -44.0, "its_range_over_the_methods": [-49.1, -42.0], "free_energy_of_reaction_eV": 0.37}, "400 °C": {"log10_prefactor_per_s": 13.3, "log10_rate_once_there_per_s": -3.5, "log10_rate_at_1_bar_per_s": -16.6, "its_range_over_the_methods": [-18.9, -15.7], "free_energy_of_reaction_eV": 0.98}, "900 °C": {"log10_prefactor_per_s": 13.1, "log10_rate_once_there_per_s": 3.4, "log10_rate_at_1_bar_per_s": -7.1, "its_range_over_the_methods": [-8.4, -6.6], "free_energy_of_reaction_eV": 1.78}}}, "doubts": ["Some of these results are doubtful; see the notes after them."], "notes_on_the_results": {"doubts": ["The path's stretches weren't all joined by saddles' own descents, so it may have a further hump."]}}, {"cell": 3, "atoms_M_and_X": [10, 74], "chosen_for": "a low top", "outcome": "The path has one saddle.", "over_the_free_gas_and_the_bare_film_eV": {"before the top": {"r²SCAN+rVV10": -0.34, "r²SCAN": -0.06, "rev-vdW-DF2": -0.31, "PBE0-D3(BJ)": -0.35}, "top": {"r²SCAN+rVV10": 0.68, "r²SCAN": 0.98, "rev-vdW-DF2": 0.65, "PBE0-D3(BJ)": 0.75}, "products": {"r²SCAN+rVV10": -0.68, "r²SCAN": -0.41, "rev-vdW-DF2": -0.62, "PBE0-D3(BJ)": -0.68}}, "barrier_eV": {"r²SCAN+rVV10": 1.02, "r²SCAN": 1.04, "rev-vdW-DF2": 0.96, "PBE0-D3(BJ)": 1.1}, "r²SCAN+rVV10": {"zero-point_energies_to_add_eV": {"before the top": 0.05, "top": 0.02, "products": 0.15}, "top's_imaginary_wavenumber_with_the_rest_of_the_film_held_per_cm": 202, "bare_film": {"M's_neighbours_Å": "C 1.85, C 1.88, C 1.88, Si 2.40", "X's_neighbours_Å": "H 1.10, H 1.10, Si 1.88, Si 1.91", "angles_at_X_from_M_degrees": [111, 111, 112], "distances_Å": {"M–X": 1.88}, "Bader_charges": {"M": 2.12, "X": -1.38}, "gap_at_Γ_eV": {"r²SCAN+rVV10": 2.92, "PBE0-D3(BJ)": 4.32}}, "before the top": {"distances_Å": {"M–X": 1.88, "M–Y": 4.03, "Y–H": 1.31, "X–H": 3.5}, "Bader_charges": {"M": 2.1, "X": -1.39, "Y": -0.37, "H": 0.32}, "Y's_neighbours_Å": "H 1.31", "gap_at_Γ_eV": {"r²SCAN+rVV10": 2.94, "PBE0-D3(BJ)": 4.34}}, "top": {"distances_Å": {"M–X": 2.23, "M–Y": 3.09, "Y–H": 1.87, "X–H": 1.23}, "Bader_charges": {"M": 1.8, "X": -1.11, "Y": -0.71, "H": 0.18}, "gap_at_Γ_eV": {"r²SCAN+rVV10": 2.78, "PBE0-D3(BJ)": 4.17}}, "products": {"distances_Å": {"M–X": 3.47, "M–Y": 2.13, "Y–H": 2.88, "X–H": 1.09}, "Bader_charges": {"M": 1.93, "X": -0.72, "Y": -0.77, "H": 0.0}, "Y's_neighbours_Å": "Si 2.13", "gap_at_Γ_eV": {"r²SCAN+rVV10": 2.91, "PBE0-D3(BJ)": 4.31}}, "atoms_about_M_at_the_top_Å": "Si(M) 0.00 0.00 0.00; C -1.16 0.00 1.41; C 0.80 -1.67 -0.03; H(H) 1.50 1.14 -0.21; C(X) 1.40 1.43 0.98; Si -1.57 0.09 -1.79; H 1.72 -1.57 -0.61; H 0.55 2.06 1.26; H -0.37 2.52 -0.83; Si -0.55 -2.65 -1.02; Cl(Y) 2.22 0.96 -1.92; H 2.20 2.14 0.71; Si 2.18 0.50 2.45; H 0.10 0.99 -3.28; H 3.45 -0.09 1.92; H 2.45 -1.71 -2.71; H 1.35 3.80 -1.69; C 2.67 1.88 3.61; H 2.01 2.77 -4.30; H 3.86 3.45 -2.14", "rates": {"25 °C": {"log10_prefactor_per_s": 12.8, "log10_rate_once_there_per_s": -4.4, "log10_rate_at_1_bar_per_s": -6.2, "its_range_over_the_methods": [-11.3, -5.6], "free_energy_of_reaction_eV": -0.11}, "400 °C": {"log10_prefactor_per_s": 12.6, "log10_rate_once_there_per_s": 5.0, "log10_rate_at_1_bar_per_s": 0.4, "its_range_over_the_methods": [-1.8, 0.7], "free_energy_of_reaction_eV": 0.44}, "900 °C": {"log10_prefactor_per_s": 12.5, "log10_rate_once_there_per_s": 8.1, "log10_rate_at_1_bar_per_s": 2.8, "its_range_over_the_methods": [1.5, 2.9], "free_energy_of_reaction_eV": 1.16}}}}, {"cell": 3, "atoms_M_and_X": [35, 81], "chosen_for": "being typical", "outcome": "The path has one saddle.", "over_the_free_gas_and_the_bare_film_eV": {"before the top": {"r²SCAN+rVV10": -0.33, "r²SCAN": -0.05, "rev-vdW-DF2": -0.3, "PBE0-D3(BJ)": -0.34}, "top": {"r²SCAN+rVV10": 2.04, "r²SCAN": 2.35, "rev-vdW-DF2": 1.94, "PBE0-D3(BJ)": 2.08}, "products": {"r²SCAN+rVV10": 1.07, "r²SCAN": 1.37, "rev-vdW-DF2": 1.08, "PBE0-D3(BJ)": 1.0}}, "barrier_eV": {"r²SCAN+rVV10": 2.38, "r²SCAN": 2.4, "rev-vdW-DF2": 2.24, "PBE0-D3(BJ)": 2.42}, "r²SCAN+rVV10": {"zero-point_energies_to_add_eV": {"before the top": 0.05, "top": 0.13, "products": 0.19}, "top's_imaginary_wavenumber_with_the_rest_of_the_film_held_per_cm": 117, "bare_film": {"M's_neighbours_Å": "C 1.88, C 1.91, C 1.91, C 1.93", "X's_neighbours_Å": "H 1.10, H 1.10, Si 1.86, Si 1.88", "angles_at_X_from_M_degrees": [107, 108, 111], "distances_Å": {"M–X": 1.88}, "Bader_charges": {"M": 2.72, "X": -1.46}, "gap_at_Γ_eV": {"r²SCAN+rVV10": 2.92, "PBE0-D3(BJ)": 4.32}}, "before the top": {"distances_Å": {"M–X": 1.88, "M–Y": 4.54, "Y–H": 1.32, "X–H": 3.34}, "Bader_charges": {"M": 2.72, "X": -1.42, "Y": -0.38, "H": 0.33}, "Y's_neighbours_Å": "H 1.32", "gap_at_Γ_eV": {"r²SCAN+rVV10": 2.92, "PBE0-D3(BJ)": 4.31}}, "top": {"distances_Å": {"M–X": 2.99, "M–Y": 2.99, "Y–H": 2.46, "X–H": 1.09}, "Bader_charges": {"M": 2.55, "X": -0.77, "Y": -0.7, "H": -0.02}, "gap_at_Γ_eV": {"r²SCAN+rVV10": 1.88, "PBE0-D3(BJ)": 3.28}}, "products": {"distances_Å": {"M–X": 3.39, "M–Y": 2.09, "Y–H": 2.63, "X–H": 1.08}, "Bader_charges": {"M": 2.74, "X": -0.66, "Y": -0.77, "H": -0.02}, "Y's_neighbours_Å": "Si 2.09", "gap_at_Γ_eV": {"r²SCAN+rVV10": 2.96, "PBE0-D3(BJ)": 4.36}}, "atoms_about_M_at_the_top_Å": "Si(M) 0.00 0.00 0.00; C -0.67 1.08 1.31; C -0.53 -1.77 0.02; C -0.06 0.95 -1.65; H(H) 2.10 0.68 -0.51; H -1.70 1.18 0.98; H -0.17 2.04 1.14; H -1.03 1.48 -1.56; H 0.69 1.75 -1.60; Si -1.70 -1.95 1.43; C(X) 2.88 -0.02 -0.83; Cl(Y) 2.11 0.84 1.95; H 3.42 -0.27 0.08; Si 2.49 -1.49 -1.89; H 3.54 0.60 -1.45; C 1.73 -0.73 -3.47; H 3.40 -1.25 2.01; H 2.78 2.41 -2.24; H 2.92 3.28 0.52; H 2.59 -1.07 4.15; C 4.13 -2.47 -1.94; H 5.30 -0.05 -1.15; H 3.29 1.32 4.59", "rates": {"25 °C": {"log10_prefactor_per_s": 10.9, "log10_rate_once_there_per_s": -29.2, "log10_rate_at_1_bar_per_s": -31.3, "its_range_over_the_methods": [-36.5, -29.5], "free_energy_of_reaction_eV": 1.71}, "400 °C": {"log10_prefactor_per_s": 11.7, "log10_rate_once_there_per_s": -6.1, "log10_rate_at_1_bar_per_s": -10.9, "its_range_over_the_methods": [-13.2, -10.1], "free_energy_of_reaction_eV": 2.32}, "900 °C": {"log10_prefactor_per_s": 11.9, "log10_rate_once_there_per_s": 1.7, "log10_rate_at_1_bar_per_s": -3.9, "its_range_over_the_methods": [-5.2, -3.4], "free_energy_of_reaction_eV": 3.11}}}}], "run_times": ["r²SCAN+rVV10 relaxation of the film alone, in VASP, 3 runs (144 atoms): 176 to 213 s each on 16 vCPUs (AMD EPYC, Intel Xeon).", "a search for the reaction's paths with the learned potential PET-MAD and D3(BJ), 3 runs (146 atoms): 8,922 to 17,277 s each on 8 vCPUs (AMD EPYC).", "r²SCAN+rVV10 search for the saddle and its two sides, in VASP, with the learned potential PET-MAD choosing the steps, 6 runs (146 atoms): 1,378 to 3,405 s each on 16 vCPUs (AMD EPYC, Intel Xeon).", "r²SCAN+rVV10 relaxation of the products, in VASP, with the learned potential PET-MAD choosing the steps, 6 runs (146 atoms): 153 to 285 s each on 16 vCPUs (AMD EPYC, Intel Xeon).", "single points in r²SCAN+rVV10, then rev-vdW-DF2, then r²SCAN, then PBE0-D3(BJ), in VASP, 22 runs (2 to 146 atoms): 176 to 1,279 s each on 16 vCPUs (AMD EPYC, Intel Xeon).", "r²SCAN+rVV10 vibrations of the reacting atoms, by finite differences, in VASP, 24 runs (144 to 146 atoms): 544 to 2,142 s each on 16 vCPUs (AMD EPYC, Intel Xeon).", "r²SCAN+rVV10 single points with no spin, opposed spins and as a triplet, in VASP, 12 runs (146 atoms): 350 to 753 s each on 16 vCPUs (AMD EPYC, Intel Xeon).", "r²SCAN+rVV10 relaxation of the film once the gas is taken out, in VASP, with the learned potential PET-MAD choosing the steps, 6 runs (144 atoms): 225 to 345 s each on 16 vCPUs (AMD EPYC).", "r²SCAN+rVV10 relaxation and vibrations of the free gas, in VASP (2 atoms): 303 s on 16 vCPUs (Intel Xeon)."]}